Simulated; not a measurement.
{"material": "amorphous SiO₂/largely crystalline HfO₂ with an oxide layer of 75% Rb and 25% Nb", "family": "dipole layers between amorphous silica and largely crystalline hafnia", "design": {"dopant": "Nb", "codopant": "Rb", "share": 75}, "added_cations_1e14_per_cm2": {"Nb": 1.81, "Rb": 5.44}, "method": "Learned potentials made this structure. NEP89 quenched the two films, and PET-MAD relaxed them, and then, with every mass set to 25 u, melted the middle of the stack at 5000 K, held it at 3200 K for 4.5 ps, cooled it to 1400 K in 9 ps and then to 100 K, and relaxed it. r²SCAN at 500 eV (PAW, Γ point, dipole correction) then relaxed it for up to 12 steps, towards 0.12 eV/Å. Atoms tagged 0 stayed where the potentials put them, and those tagged 2 moved as one body. The undoped stacks' and crystalline oxides' values were calculated beforehand in the DFT code, with the same PAW files. A threshold shift is the vacuum step of a blank, which is the same stack with a layer of HfO₂, less this stack's.", "check_against_measurements": "This method missed its check: for six elements, differences between mean shifts were 0.32 V off, where 0.25 was allowed and predicting no change gives 0.44. That supports a large change's direction, and not its size. The other quantities are unchecked. No measured shift was compared for Nb. No measured shift was compared for Rb.", "limits": "There is no silicon channel, gate metal or fixed charge, and the layer was put at the interface by hand. The potentials have no explicit long-range electrostatics. PET-MAD's energies favour large dipoles more than r²SCAN's do, so it probably exaggerates differences between layers. The slab's free faces can set its gap. The melt's height is fixed by an assumed volume for each oxide, which the added thickness mostly repeats.", "note": "This is one small glass. Its step scatters from glass to glass by 0.6 to 1.2 V, depending on the layer, so only the mean of many is a prediction. A state's shares are as the DFT code divides it among the atoms, and another division would give other shares.", "zero_of_the_shifts": "The blank only adds HfO₂ to HfO₂, which should shift nothing, yet its vacuum step lies 0.26 ± 0.05 V from that of the stack with no layer, for an unknown cause. So the zero of these shifts is unsure by about that much, and those from the blank were mostly more negative than the measured ones.", "threshold_shift_of_all_cells_V": {"mean": -1.664, "standard_error": 0.115, "cells": 126, "mean_from_the_stack_with_no_layer": -1.396}, "r2SCAN": {"vacuum_step_hafnia_less_silica_eV": 0.516, "slab_gap_eV": 2.933, "highest_filled_state_shares": {"O": 0.95, "Si": 0.0, "Hf": 0.04, "Rb": 0.01, "Nb": 0.0}, "lowest_empty_state_shares": {"O": 0.65, "Si": 0.3, "Hf": 0.0, "Rb": 0.04, "Nb": 0.01}, "threshold_shift_V": -1.944, "largest_force_left_eV_per_angstrom": 0.102, "dopants": {"Nb": {"effective_coordination_number": 4.38, "oxygen_bond_angstrom": 1.912, "share_of_its_oxygens_on_Si": 0.3, "share_of_its_oxygens_on_Hf": 0.6}, "Rb": {"effective_coordination_number": 5.91, "oxygen_bond_angstrom": 2.912, "share_of_its_oxygens_on_Si": 0.44, "share_of_its_oxygens_on_Hf": 0.52}}, "Si_O_Si_bridges": 46, "oxygens_on_one_Si": 4, "O_O_bonds": 0}, "structure_from_the_learned_potentials": {"cell_angstrom": [10.5, 10.5, 30.0], "elements": "O Si Si Si O O O Si O O O Si Si O Si O Si Si Si O Si O O Si O O O Si Si O O O O O Si O O Si O O Si O O O O Si O O Si O O O O Si O Si O O O Si Si O O Si O O O O O O O O O O O O O O O Hf O O O Hf O O O Hf O O Hf O Hf O O O O Hf O O O Hf O O Hf O O Hf Hf Hf O O O Hf O Hf O O O O O Hf Hf Hf Hf O O O Hf Hf O O Hf O O O Hf Hf Hf O Hf O O O Rb O Nb Rb Rb Nb O O Rb O Rb O Rb O O O", "tags": "0011110000011011100100011010011000111010011111001101010011111000110111101221211111121212122121112112222112212112212122121212211112221222112122211111111111111111", "positions_angstrom": [[3.377, 3.662, 6.125], [4.443, 4.417, 7.109], [7.132, 6.522, 9.28], [1.913, 0.765, 11.375], [6.96, 7.745, 12.392], [1.845, 7.178, 12.166], [4.053, 10.207, 8.574], [3.452, 9.07, 7.571], [10.32, 10.194, 5.939], [0.429, 7.787, 7.222], [9.6, 4.135, 7.436], [5.396, 8.366, 12.524], [4.622, 10.234, 10.113], [0.727, 4.237, 5.481], [7.59, 0.662, 10.436], [3.476, 0.602, 10.933], [0.793, 8.267, 11.519], [1.226, 7.245, 8.57], [0.24, 4.218, 8.555], [2.911, 4.798, 12.898], [5.361, 7.169, 7.053], [0.87, 9.965, 8.394], [9.397, 2.346, 5.448], [8.163, 8.394, 11.515], [0.836, 1.212, 10.244], [4.699, 8.564, 6.667], [9.7, 2.511, 12.753], [9.644, 3.925, 5.85], [10.428, 0.563, 9.069], [1.375, 9.778, 11.852], [8.923, 0.231, 9.597], [4.219, 6.012, 6.986], [7.773, 5.666, 8.081], [6.551, 6.678, 6.061], [2.0, 3.645, 12.118], [5.322, 3.514, 11.121], [10.024, 3.649, 9.926], [0.819, 9.331, 6.893], [5.937, 2.716, 15.531], [2.749, 7.837, 8.408], [1.814, 3.294, 6.328], [8.072, 7.59, 10.079], [1.922, 2.013, 12.509], [5.326, 9.433, 13.655], [5.044, 0.316, 16.813], [3.217, 6.257, 12.111], [6.019, 4.172, 6.716], [0.948, 5.666, 8.666], [9.832, 2.961, 14.375], [6.07, 0.46, 9.908], [9.992, 1.498, 7.815], [9.722, 8.187, 12.078], [1.41, 1.772, 5.918], [4.078, 4.219, 10.225], [2.364, 9.515, 6.443], [7.235, 5.285, 6.571], [4.402, 7.054, 12.85], [2.726, 3.453, 10.679], [0.672, 7.884, 9.964], [9.705, 3.661, 11.555], [6.94, 3.844, 10.919], [4.112, 3.984, 8.634], [5.928, 7.349, 8.581], [10.37, 1.303, 6.234], [6.609, 5.252, 10.149], [0.581, 4.424, 12.016], [1.483, 3.366, 7.926], [7.799, 10.017, 11.609], [4.889, 8.896, 11.004], [8.251, 4.398, 11.765], [3.754, 5.778, 10.643], [8.346, 4.826, 5.455], [8.711, 8.998, 20.577], [3.414, 5.262, 22.735], [10.413, 0.012, 22.732], [8.696, 1.766, 20.661], [6.913, 7.79, 22.544], [5.2, 1.221, 20.879], [10.386, 9.724, 18.813], [3.517, 7.961, 20.28], [4.835, 3.709, 20.224], [1.244, 4.815, 17.269], [5.202, 9.125, 20.659], [10.414, 3.788, 24.12], [1.55, 6.663, 20.827], [8.662, 2.495, 24.492], [8.478, 6.481, 20.96], [1.663, 1.125, 23.014], [10.15, 4.382, 19.764], [5.163, 7.747, 24.5], [3.414, 3.787, 24.117], [8.786, 8.76, 16.269], [5.165, 1.124, 23.014], [2.834, 2.614, 16.311], [3.411, 6.135, 18.951], [8.326, 4.897, 17.215], [3.412, 2.536, 22.531], [5.183, 10.346, 18.934], [1.971, 9.168, 20.5], [1.667, 4.935, 24.551], [3.413, 0.009, 22.728], [8.663, 6.38, 23.032], [1.663, 2.494, 24.485], [6.968, 6.833, 18.798], [1.473, 5.423, 19.233], [8.664, 10.191, 24.548], [10.414, 5.264, 22.739], [6.962, 8.071, 20.498], [10.412, 9.044, 24.127], [8.844, 8.802, 18.14], [5.232, 6.583, 20.882], [5.164, 2.494, 24.486], [10.406, 2.54, 22.533], [8.642, 5.568, 19.159], [5.164, 4.934, 24.55], [0.168, 8.403, 20.464], [10.404, 7.791, 22.545], [8.661, 7.748, 24.506], [2.026, 3.72, 19.986], [6.912, 2.538, 22.532], [0.443, 2.242, 18.144], [8.663, 1.128, 23.017], [6.789, 2.492, 20.345], [5.166, 6.376, 23.028], [6.915, 3.787, 24.12], [3.638, 1.382, 18.724], [3.935, 8.838, 18.503], [10.142, 7.067, 18.831], [4.836, 2.218, 17.154], [3.414, 9.043, 24.123], [6.916, 5.263, 22.736], [1.665, 10.19, 24.545], [0.06, 2.44, 20.178], [5.162, 10.19, 24.546], [1.661, 7.748, 24.498], [8.665, 4.936, 24.552], [5.358, 5.339, 19.246], [3.379, 2.311, 20.44], [6.914, 9.042, 24.126], [1.589, 1.358, 20.913], [1.664, 6.377, 23.028], [6.914, 0.01, 22.732], [3.411, 7.788, 22.543], [6.986, 9.47, 18.691], [5.824, 8.216, 16.176], [6.319, 1.803, 18.544], [6.999, 4.308, 15.982], [1.894, 10.179, 17.175], [9.368, 6.562, 14.688], [1.055, 3.072, 16.572], [7.184, 4.328, 19.767], [8.381, 3.559, 14.748], [3.498, 5.57, 15.633], [7.597, 2.309, 10.661], [7.663, 0.417, 15.016], [5.446, 4.386, 17.412], [4.424, 1.384, 13.719], [0.512, 4.028, 14.784], [10.309, 1.816, 15.442], [6.446, 5.714, 15.078]]}, "structure_after_r2SCAN": {"cell_angstrom": [10.5, 10.5, 30.0], "elements": "O Si Si Si O O O Si O O O Si Si O Si O Si Si Si O Si O O Si O O O Si Si O O O O O Si O O Si O O Si O O O O Si O O Si O O O O Si O Si O O O Si Si O O Si O O O O O O O O O O O O O O O Hf O O O Hf O O O Hf O O Hf O Hf O O O O Hf O O O Hf O O Hf O O Hf Hf Hf O O O Hf O Hf O O O O O Hf Hf Hf Hf O O O Hf Hf O O Hf O O O Hf Hf Hf O Hf O O O Rb O Nb Rb Rb Nb O O Rb O Rb O Rb O O O", "tags": "0011110000011011100100011010011000111010011111001101010011111000110111101221211111121212122121112112222112212112212122121212211112221222112122211111111111111111", "positions_angstrom": [[3.377, 3.662, 6.125], [4.443, 4.417, 7.109], [7.128, 6.513, 9.284], [1.891, 0.727, 11.37], [6.937, 7.644, 12.294], [1.809, 7.139, 12.158], [4.053, 10.207, 8.574], [3.452, 9.07, 7.571], [10.32, 10.194, 5.939], [0.429, 7.787, 7.222], [9.6, 4.135, 7.436], [5.385, 8.265, 12.464], [4.613, 10.195, 10.119], [0.727, 4.237, 5.481], [7.582, 0.638, 10.439], [3.455, 0.542, 10.936], [0.766, 8.232, 11.522], [1.226, 7.245, 8.57], [0.24, 4.218, 8.555], [2.84, 4.757, 12.893], [5.361, 7.169, 7.053], [0.87, 9.965, 8.394], [9.397, 2.346, 5.448], [8.152, 8.358, 11.49], [0.856, 1.2, 10.22], [4.699, 8.564, 6.667], [9.656, 2.283, 12.521], [9.644, 3.925, 5.85], [10.428, 0.563, 9.069], [1.343, 9.745, 11.849], [8.925, 0.233, 9.598], [4.219, 6.012, 6.986], [7.773, 5.666, 8.081], [6.551, 6.678, 6.061], [1.94, 3.594, 12.122], [5.289, 3.508, 11.093], [10.004, 3.62, 9.885], [0.819, 9.331, 6.893], [5.826, 2.108, 15.474], [2.749, 7.837, 8.408], [1.814, 3.294, 6.328], [8.089, 7.594, 10.029], [1.888, 1.966, 12.492], [5.374, 9.307, 13.609], [4.791, -0.259, 16.66], [3.168, 6.204, 12.114], [6.019, 4.172, 6.716], [0.948, 5.666, 8.666], [9.693, 2.554, 14.2], [6.064, 0.403, 9.915], [9.992, 1.498, 7.815], [9.699, 8.142, 12.055], [1.41, 1.772, 5.918], [4.029, 4.192, 10.23], [2.364, 9.515, 6.443], [7.235, 5.285, 6.571], [4.377, 6.987, 12.817], [2.672, 3.429, 10.673], [0.665, 7.881, 9.955], [9.668, 3.569, 11.506], [6.908, 3.822, 10.921], [4.112, 3.984, 8.634], [5.928, 7.349, 8.581], [10.37, 1.303, 6.234], [6.613, 5.25, 10.159], [0.51, 4.35, 12.018], [1.483, 3.366, 7.926], [7.788, 9.973, 11.592], [4.857, 8.825, 10.961], [8.238, 4.341, 11.761], [3.696, 5.748, 10.634], [8.346, 4.826, 5.455], [8.452, 8.362, 20.445], [3.165, 4.606, 22.601], [10.164, -0.644, 22.598], [8.456, 1.146, 20.513], [6.663, 7.134, 22.41], [4.953, 0.58, 20.735], [10.152, 9.147, 18.732], [3.27, 7.316, 20.144], [4.607, 3.071, 20.079], [1.013, 4.251, 17.151], [4.94, 8.492, 20.528], [10.165, 3.132, 23.986], [1.302, 6.038, 20.696], [8.413, 1.839, 24.358], [8.222, 5.835, 20.815], [1.414, 0.469, 22.88], [9.901, 3.754, 19.61], [4.913, 7.091, 24.366], [3.165, 3.131, 23.983], [8.589, 8.18, 16.176], [4.916, 0.468, 22.88], [2.652, 2.09, 16.192], [3.173, 5.49, 18.823], [8.105, 4.368, 17.028], [3.163, 1.88, 22.397], [4.935, 9.713, 18.823], [1.736, 8.528, 20.376], [1.418, 4.279, 24.417], [3.164, -0.647, 22.595], [8.414, 5.724, 22.898], [1.413, 1.838, 24.351], [6.711, 6.205, 18.673], [1.231, 4.784, 19.124], [8.414, 9.535, 24.414], [10.165, 4.608, 22.605], [6.709, 7.436, 20.378], [10.163, 8.388, 23.993], [8.623, 8.21, 18.054], [4.984, 5.943, 20.748], [4.914, 1.838, 24.352], [10.157, 1.884, 22.399], [8.403, 4.954, 19.018], [4.915, 4.278, 24.416], [-0.071, 7.774, 20.364], [10.155, 7.135, 22.412], [8.412, 7.092, 24.372], [1.786, 3.098, 19.879], [6.663, 1.882, 22.398], [0.212, 1.67, 17.956], [8.414, 0.472, 22.883], [6.549, 1.872, 20.232], [4.916, 5.72, 22.894], [6.666, 3.131, 23.986], [3.415, 0.781, 18.589], [3.692, 8.201, 18.359], [9.889, 6.474, 18.705], [4.648, 1.617, 17.076], [3.164, 8.387, 23.99], [6.666, 4.607, 22.602], [1.415, 9.534, 24.411], [-0.186, 1.807, 20.04], [4.913, 9.534, 24.412], [1.412, 7.092, 24.364], [8.416, 4.28, 24.418], [5.134, 4.712, 19.128], [3.133, 1.682, 20.323], [6.664, 8.386, 23.992], [1.341, 0.728, 20.762], [1.414, 5.721, 22.894], [6.665, -0.646, 22.598], [3.162, 7.132, 22.409], [6.725, 8.842, 18.549], [5.674, 7.688, 16.012], [6.106, 1.162, 18.432], [6.771, 3.764, 15.828], [1.673, 9.615, 17.118], [9.146, 6.058, 14.6], [0.864, 2.523, 16.425], [6.962, 3.682, 19.587], [8.201, 3.038, 14.56], [3.264, 5.162, 15.755], [7.542, 2.289, 10.612], [7.582, -0.036, 15.066], [5.236, 3.829, 17.257], [4.134, 1.014, 13.823], [0.341, 3.619, 14.668], [10.205, 1.325, 15.149], [6.176, 5.119, 14.856]]}, "run_times": ["melt and quench of 2 cells with the learned potential PET-MAD, 64 runs (160 atoms): 2,134 to 6,205 s each on 4 vCPUs (AMD EPYC, Intel Xeon).", "r²SCAN relaxation, 126 runs (160 atoms): 122 to 906 s each on 16 vCPUs (AMD EPYC, Intel Xeon).", "HSE06 single point, 4 runs (160 atoms): 405 to 897 s each on 16 vCPUs (AMD EPYC, Intel Xeon)."]}